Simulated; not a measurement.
{"formula": "La2FeCo2", "space_group": "Immm", "property": "plasma frequency and Fermi velocity", "method": {"name": "r²SCAN", "program": "The DFT code and BoltzTraP2 26.3.1", "known_error": "In our tests on 28 metals, its plasma frequencies missed the measured ones by 13% in the median and were mostly too high, most of all in the magnets Fe and FeSn, at 1.7 and 2.6 times the measured."}, "notes": ["BoltzTraP2 interpolated the bands from 2225 irreducible k-points. The sums over the Fermi surface are at 300 K, without spin–orbit coupling, averaged over magnetic domains. The plasma frequency is Drude's, unscreened. All electrons are taken to have one mean free path λ, which isn't calculated. Correlations that make electrons heavier are left out.", "These are the figures of the magnetic order that is given, and can change much with that order.", "The remaining notes are on the crystal's structure and ground state.", "r²SCAN puts the magnetic metals Cr, Fe and Co too low in energy beside many of their compounds, so one that has been made can seem unstable, most of all where that element is among its competing phases.", "r²SCAN can give a metal moments that are too large, or that the real one lacks, and can choose the wrong order."], "caution": "The crystal's structure or ground state is in some doubt; see the notes after the results.", "values": {"plasma_frequency_eV": 2.6, "rms_fermi_velocity_1e5_m_per_s": 2.58, "resistivity_times_mean_free_path_1e-16_ohm_m2": 20.1, "lowest_plasma_frequency_eV": 2.17, "highest_plasma_frequency_eV": 3.16, "resistivity_times_mean_free_path_along_best_axis_1e-16_ohm_m2": 13.7, "resistivity_times_mean_free_path_along_worst_axis_1e-16_ohm_m2": 29.1}, "structure": {"cell": {"a": 3.873, "b": 5.769, "c": 9.031}, "sites": [["La", "4i", 0, 0, 0.3033], ["Fe", "2b", 0, 0.5, 0.5], ["Co", "4g", 0, 0.2403, 0]], "relaxed_in": "r²SCAN", "starting_structure": "a calculated one from the Alexandria database"}, "ground_state": {"method": "r²SCAN", "program": "dft", "energy_above_hull_meV_per_atom": 202, "magnetic_order": "antiferromagnetic"}, "notes_on_the_results": {"notes": ["The plasma frequency is 3.16 eV along a, 2.38 along c and 2.17 along b, with a root mean square of 2.60. On their own k-mesh, these sums have 0.79 states per eV and atom at the Fermi level.", "The resistivity times λ is 13.7 × 10⁻¹⁶ Ω m² along a, 23.6 along c and 29.1 along b, with a harmonic mean of 20.1.", "The remaining notes are on the crystal's structure and ground state.", "In its magnetic order, a distortion strains the crystal by up to 1.7% and shifts atoms by up to 0.01 Å, which is averaged out in the structure that is given."]}, "run_times": {"this_property": ["r²SCAN single point with band energies, 11 runs (10 atoms, 480 k-points, spin-polarised): from 24 s (bands at 111 k-points) to 68 s (bands at 320 k-points) on 16 vCPUs (AMD EPYC), summing to 8.9 min.", "BoltzTraP2, band interpolation and Boltzmann transport, 4 runs (10 atoms, 18 bands): from 5 s (295 irreducible k-points) to 23 s (2,225 irreducible k-points) on 4 vCPUs (AMD EPYC), summing to 40 s.", "Together these used 2.4 vCPU-hours."]}}